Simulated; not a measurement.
{"series": "An anion takes a neighbour's proton and leaves (the earlier steps: 3 × HF)", "what_changes": "the surface and its site", "about": "These values are gathered from the members' own records, and the series may have further members that aren't given here. A pair of members is compared in the methods that have both. The methods disagree on it if two put it in opposite orders, each by more than any stated margin, and it's otherwise too close to tell if one is within that margin. Signs are counted likewise. A percentage is null where the mean size is within the margin. Agreement between methods doesn't show that they're right.", "quantities": [{"quantity": "the barrier from the lowest earlier minimum on the surface to the saddle, in eV", "methods_and_checks": [{"for": ["bare AlN(10-10); NH₂", "bare InP(110); PH₂", "bare In₀.₅Ga₀.₅As(110); AsH₂", "bare β-Si₃N₄(0001); NH₂"], "about": "Plane-wave PAW DFT on slabs in the DFT code, with no zero-point terms. A learned potential proposed the structures, r²SCAN+rVV10 converged them, and any other method is a single point on those. This sort of step hasn't been checked against measurements. Where 17 saddles from the same search were set against experiments, mostly for small molecules on silicon and metals, r²SCAN+rVV10's energy from the gas was off by 0.38 eV on average (70% of their mean size), and too low in 16. RPBE has no dispersion term, so can put a state that dispersion binds, as it does a large adsorbed molecule, far too high. The methods' agreement is therefore also counted without it. The barrier depends on where the earlier steps left their halogens. "}, {"for": ["bare TiN(100); NH₂", "bare ZrN(100); NH₂", "bare cubic TaN(100), distorted; NH₂", "bare β-Mo₂N(001); NH₂"], "about": "Plane-wave PAW DFT on slabs in the DFT code, with no zero-point terms. A learned potential proposed the structures, r²SCAN+rVV10 converged them, and any other method is a single point on those. This sort of step hasn't been checked against measurements. Where 17 saddles from the same search were set against experiments, mostly for small molecules on silicon and metals, r²SCAN+rVV10's energy from the gas was off by 0.38 eV on average (70% of their mean size), and too low in 16. In a related check of 14 measured bonds of H, O, Cl and I atoms to metals, r²SCAN+rVV10 overbound by a mean 12% (28% in the four with a halogen), where RPBE erred by 5%. RPBE has no dispersion term, so can put a state that dispersion binds, as it does a large adsorbed molecule, far too high. The methods' agreement is therefore also counted without it. The barrier depends on where the earlier steps left their halogens. "}], "members": [{"member": "bare AlN(10-10); NH₂", "r²SCAN+rVV10": 3.11, "HSE06-D3(BJ)": 3.22, "rev-vdW-DF2": 2.92, "RPBE": 2.9, "ωB97M-V": 3.28}, {"member": "bare InP(110); PH₂", "note": "Its own record lists a doubt. Its path starts after some of the surface's atoms have changed their bonds, whose barrier wasn't calculated. It counts from a form of the surface 0.43 eV below the prepared one.", "r²SCAN+rVV10": 1.33, "HSE06-D3(BJ)": 1.24, "rev-vdW-DF2": 1.04, "RPBE": 0.72, "ωB97M-V": 1.59}, {"member": "bare In₀.₅Ga₀.₅As(110); AsH₂", "note": "Its own record lists a doubt. Its path starts after some of the surface's atoms have changed their bonds, whose barrier wasn't calculated.", "r²SCAN+rVV10": 0.9, "HSE06-D3(BJ)": 0.93, "rev-vdW-DF2": 0.78, "RPBE": 0.71, "ωB97M-V": 1.13}, {"member": "bare TiN(100); NH₂", "note": "Its own record lists a doubt. Its path starts after some of the surface's atoms have changed their bonds, whose barrier wasn't calculated. It counts from a form of the surface 0.24 eV below the prepared one.", "r²SCAN+rVV10": 0.83, "rev-vdW-DF2": 0.79, "RPBE": 0.68}, {"member": "bare ZrN(100); NH₂", "note": "Its own record lists a doubt. Its path starts after some of the surface's atoms have changed their bonds, whose barrier wasn't calculated.", "r²SCAN+rVV10": 0.64, "rev-vdW-DF2": 0.61, "RPBE": 0.64}, {"member": "bare cubic TaN(100), distorted; NH₂", "note": "Its own record lists a doubt. Its path starts after some of the surface's atoms have changed their bonds, whose barrier wasn't calculated. It counts from a form of the surface 0.11 eV below the prepared one.", "r²SCAN+rVV10": 0.85, "rev-vdW-DF2": 0.75, "RPBE": 0.64}, {"member": "bare β-Mo₂N(001); NH₂", "note": "Its own record lists a doubt. Its path starts after some of the surface's atoms have changed their bonds, whose barrier wasn't calculated. It counts from a form of the surface 0.23 eV below the prepared one.", "r²SCAN+rVV10": 1.98, "rev-vdW-DF2": 1.91, "RPBE": 2.08}, {"member": "bare β-Si₃N₄(0001); NH₂", "note": "Its own record lists a doubt.", "r²SCAN+rVV10": 1.05, "HSE06-D3(BJ)": 0.98, "rev-vdW-DF2": 0.94, "RPBE": 0.93, "ωB97M-V": 1.19}], "agreement": {"margin": 0.03, "all methods but RPBE": {"on_each_member's_sign": {"agree": 8, "disagree": 0}, "on_each_pair's_order": {"agree": 25, "disagree": 0, "too_close_to_tell": 3}}, "all methods": {"on_each_member's_sign": {"agree": 8, "disagree": 0}, "on_each_pair's_order": {"agree": 22, "disagree": 1, "too_close_to_tell": 5}}, "rev-vdW-DF2 against r²SCAN+rVV10": {"on_each_member's_sign": {"agree": 8, "disagree": 0}, "on_each_pair's_order": {"agree": 25, "disagree": 0, "too_close_to_tell": 3}, "mean_difference": -0.119, "mean_absolute_difference_as_percent_of_the_mean_size": 8.9, "mean_absolute_difference_in_changes_between_members_as_percent_of_their_mean_size": 11.1}, "HSE06-D3(BJ) against r²SCAN+rVV10": {"on_each_member's_sign": {"agree": 4, "disagree": 0}, "on_each_pair's_order": {"agree": 6, "disagree": 0}, "mean_difference": -0.005, "mean_absolute_difference_as_percent_of_the_mean_size": 4.7, "mean_absolute_difference_in_changes_between_members_as_percent_of_their_mean_size": 10.1}, "ωB97M-V against r²SCAN+rVV10": {"on_each_member's_sign": {"agree": 4, "disagree": 0}, "on_each_pair's_order": {"agree": 6, "disagree": 0}, "mean_difference": 0.2, "mean_absolute_difference_as_percent_of_the_mean_size": 12.5, "mean_absolute_difference_in_changes_between_members_as_percent_of_their_mean_size": 6.1}, "RPBE against r²SCAN+rVV10": {"on_each_member's_sign": {"agree": 8, "disagree": 0}, "on_each_pair's_order": {"agree": 23, "disagree": 1, "too_close_to_tell": 4}, "mean_difference": -0.174, "mean_absolute_difference_as_percent_of_the_mean_size": 14.9, "mean_absolute_difference_in_changes_between_members_as_percent_of_their_mean_size": 25.7}}}, {"quantity": "the largest rise on the whole way from the reactants to the products, any desorption included, in eV", "methods_and_checks": [{"for": ["bare AlN(10-10); NH₂", "bare InP(110); PH₂", "bare In₀.₅Ga₀.₅As(110); AsH₂", "bare β-Si₃N₄(0001); NH₂"], "about": "Plane-wave PAW DFT on slabs in the DFT code, with no zero-point terms. A learned potential proposed the structures, r²SCAN+rVV10 converged them, and any other method is a single point on those. This sort of step hasn't been checked against measurements. Where 17 saddles from the same search were set against experiments, mostly for small molecules on silicon and metals, r²SCAN+rVV10's energy from the gas was off by 0.38 eV on average (70% of their mean size), and too low in 16. RPBE has no dispersion term, so can put a state that dispersion binds, as it does a large adsorbed molecule, far too high. The methods' agreement is therefore also counted without it."}, {"for": ["bare TiN(100); NH₂", "bare ZrN(100); NH₂", "bare cubic TaN(100), distorted; NH₂", "bare β-Mo₂N(001); NH₂"], "about": "Plane-wave PAW DFT on slabs in the DFT code, with no zero-point terms. A learned potential proposed the structures, r²SCAN+rVV10 converged them, and any other method is a single point on those. This sort of step hasn't been checked against measurements. Where 17 saddles from the same search were set against experiments, mostly for small molecules on silicon and metals, r²SCAN+rVV10's energy from the gas was off by 0.38 eV on average (70% of their mean size), and too low in 16. In a related check of 14 measured bonds of H, O, Cl and I atoms to metals, r²SCAN+rVV10 overbound by a mean 12% (28% in the four with a halogen), where RPBE erred by 5%. RPBE has no dispersion term, so can put a state that dispersion binds, as it does a large adsorbed molecule, far too high. The methods' agreement is therefore also counted without it."}], "members": [{"member": "bare AlN(10-10); NH₂", "note": "In r²SCAN+rVV10 its surface after the step lies 2.22 eV above the lowest product found, so a better way to the gas may need up to that much less.", "r²SCAN+rVV10": 4.93, "HSE06-D3(BJ)": 5.01, "rev-vdW-DF2": 4.52, "RPBE": 3.71, "ωB97M-V": 4.92}, {"member": "bare InP(110); PH₂", "note": "Its own record lists a doubt. Its path starts after some of the surface's atoms have changed their bonds, whose barrier wasn't calculated. It counts from a form of the surface 0.43 eV below the prepared one. In r²SCAN+rVV10 its surface after the step lies 0.76 eV above the lowest product found, so a better way to the gas may need up to that much less. Once what leaves is taken away, F61 moves by 1.2 Å and bonds to In51. No path with both motions was calculated, and one may rise higher.", "r²SCAN+rVV10": 2.02, "HSE06-D3(BJ)": 2.2, "rev-vdW-DF2": 1.57, "RPBE": 0.86, "ωB97M-V": 2.12}, {"member": "bare In₀.₅Ga₀.₅As(110); AsH₂", "note": "Its own record lists a doubt. Its path starts after some of the surface's atoms have changed their bonds, whose barrier wasn't calculated. In r²SCAN+rVV10 its surface after the step lies 0.33 eV above the lowest product found, so a better way to the gas may need up to that much less.", "r²SCAN+rVV10": 1.53, "HSE06-D3(BJ)": 1.79, "RPBE": 0.71, "ωB97M-V": 1.61}, {"member": "bare TiN(100); NH₂", "note": "Its own record lists a doubt. Its path starts after some of the surface's atoms have changed their bonds, whose barrier wasn't calculated. It counts from a form of the surface 0.24 eV below the prepared one. In r²SCAN+rVV10 its surface after the step lies 0.37 eV above the lowest product found, so a better way to the gas may need up to that much less.", "r²SCAN+rVV10": 1.62, "rev-vdW-DF2": 1.49, "RPBE": 0.91}, {"member": "bare ZrN(100); NH₂", "note": "Its own record lists a doubt. Its path starts after some of the surface's atoms have changed their bonds, whose barrier wasn't calculated. In r²SCAN+rVV10 its surface after the step lies 0.20 eV above the lowest product found, so a better way to the gas may need up to that much less.", "r²SCAN+rVV10": 1.6, "rev-vdW-DF2": 1.49, "RPBE": 0.95}, {"member": "bare cubic TaN(100), distorted; NH₂", "note": "Its own record lists a doubt. Its path starts after some of the surface's atoms have changed their bonds, whose barrier wasn't calculated. It counts from a form of the surface 0.11 eV below the prepared one.", "r²SCAN+rVV10": 2.0, "rev-vdW-DF2": 1.86, "RPBE": 1.26}, {"member": "bare β-Mo₂N(001); NH₂", "note": "Its own record lists a doubt. Its path starts after some of the surface's atoms have changed their bonds, whose barrier wasn't calculated. It counts from a form of the surface 0.23 eV below the prepared one.", "r²SCAN+rVV10": 1.98, "rev-vdW-DF2": 1.91, "RPBE": 2.08}, {"member": "bare β-Si₃N₄(0001); NH₂", "note": "Its own record lists a doubt.", "r²SCAN+rVV10": 2.47, "HSE06-D3(BJ)": 2.54, "rev-vdW-DF2": 2.16, "RPBE": 1.35, "ωB97M-V": 2.49}]}, {"quantity": "the reaction energy, in eV", "methods_and_checks": [{"for": ["bare AlN(10-10); NH₂", "bare InP(110); PH₂", "bare In₀.₅Ga₀.₅As(110); AsH₂", "bare β-Si₃N₄(0001); NH₂"], "about": "Plane-wave PAW DFT on slabs in the DFT code, with no zero-point terms. A learned potential proposed the structures, r²SCAN+rVV10 converged them, and any other method is a single point on those. This sort of step hasn't been checked against measurements. Where 17 saddles from the same search were set against experiments, mostly for small molecules on silicon and metals, r²SCAN+rVV10's energy from the gas was off by 0.38 eV on average (70% of their mean size), and too low in 16. RPBE has no dispersion term, so can put a state that dispersion binds, as it does a large adsorbed molecule, far too high. The methods' agreement is therefore also counted without it."}, {"for": ["bare TiN(100); NH₂", "bare ZrN(100); NH₂", "bare cubic TaN(100), distorted; NH₂", "bare β-Mo₂N(001); NH₂"], "about": "Plane-wave PAW DFT on slabs in the DFT code, with no zero-point terms. A learned potential proposed the structures, r²SCAN+rVV10 converged them, and any other method is a single point on those. This sort of step hasn't been checked against measurements. Where 17 saddles from the same search were set against experiments, mostly for small molecules on silicon and metals, r²SCAN+rVV10's energy from the gas was off by 0.38 eV on average (70% of their mean size), and too low in 16. In a related check of 14 measured bonds of H, O, Cl and I atoms to metals, r²SCAN+rVV10 overbound by a mean 12% (28% in the four with a halogen), where RPBE erred by 5%. RPBE has no dispersion term, so can put a state that dispersion binds, as it does a large adsorbed molecule, far too high. The methods' agreement is therefore also counted without it."}], "members": [{"member": "bare AlN(10-10); NH₂", "note": "It's to the lowest product found. The path's own is +4.93 eV in r²SCAN+rVV10. The lowest product also has Al74–F97, Al76–F97 and Al85–F101 formed, and Al85–F97 and Al87–F101 parted, which its energy includes.", "r²SCAN+rVV10": 2.71, "HSE06-D3(BJ)": 2.83, "rev-vdW-DF2": 2.5, "RPBE": 1.93, "ωB97M-V": 2.68}, {"member": "bare InP(110); PH₂", "note": "Its own record lists a doubt. Its path starts after some of the surface's atoms have changed their bonds, whose barrier wasn't calculated. It counts from a form of the surface 0.43 eV below the prepared one. It's to the lowest product found. The path's own is +2.02 eV in r²SCAN+rVV10. The lowest product also has In40–F65, In49–F63, In49–F65 and In51–F61 formed, and In40–F63, In49–F61 and In52–F65 parted, which its energy includes.", "r²SCAN+rVV10": 1.27, "HSE06-D3(BJ)": 1.51, "rev-vdW-DF2": 1.1, "RPBE": 0.71, "ωB97M-V": 1.31}, {"member": "bare In₀.₅Ga₀.₅As(110); AsH₂", "note": "Its own record lists a doubt. Its path starts after some of the surface's atoms have changed their bonds, whose barrier wasn't calculated. It's to the lowest product found. The path's own is +1.53 eV in r²SCAN+rVV10. The lowest product also has In52–F65 and Ga55–F65 formed, and Ga57–F65 parted, which its energy includes.", "HSE06-D3(BJ)": 1.48, "rev-vdW-DF2": 0.94, "RPBE": 0.48, "ωB97M-V": 1.28}, {"member": "bare TiN(100); NH₂", "note": "Its own record lists a doubt. Its path starts after some of the surface's atoms have changed their bonds, whose barrier wasn't calculated. It counts from a form of the surface 0.24 eV below the prepared one. It's to the lowest product found. The path's own is +1.00 eV in r²SCAN+rVV10. The lowest product also has Ti58–F105, Ti79–F105, Ti80–F105, Ti83–F105, Ti84–F105 and Ti84–F109 formed, and Ti80–F109 and Ti86–F105 parted, which its energy includes.", "r²SCAN+rVV10": 0.63, "rev-vdW-DF2": 0.45, "RPBE": -0.02}, {"member": "bare ZrN(100); NH₂", "note": "Its own record lists a doubt. Its path starts after some of the surface's atoms have changed their bonds, whose barrier wasn't calculated. It's to the lowest product found. The path's own is +1.01 eV in r²SCAN+rVV10. The lowest product also has Zr79–F105, Zr80–F105, Zr81–F107, Zr83–F109 and Zr84–F109 formed, and Zr79–F107, Zr83–F105 and Zr85–F109 parted, which its energy includes.", "r²SCAN+rVV10": 0.81, "rev-vdW-DF2": 0.69, "RPBE": 0.24}, {"member": "bare cubic TaN(100), distorted; NH₂", "note": "Its own record lists a doubt. Its path starts after some of the surface's atoms have changed their bonds, whose barrier wasn't calculated. It counts from a form of the surface 0.11 eV below the prepared one. It's to the lowest product found. The path's own is +1.51 eV in r²SCAN+rVV10. The lowest product also has Ta37–N84, Ta70–F97 and Ta72–F101 formed, and Ta70–F101 and Ta80–F97 parted, which its energy includes.", "r²SCAN+rVV10": 1.39, "rev-vdW-DF2": 1.15, "RPBE": 0.54}, {"member": "bare β-Mo₂N(001); NH₂", "note": "Its own record lists a doubt. Its path starts after some of the surface's atoms have changed their bonds, whose barrier wasn't calculated. It counts from a form of the surface 0.23 eV below the prepared one. It's to the lowest product found. The path's own is +1.69 eV in r²SCAN+rVV10. The lowest product also has Mo55–N88, Mo77–F101, Mo80–F97, Mo93–F97, Mo93–F101 and Mo94–F99 formed, and Mo77–F99, Mo93–F99, Mo94–F97 and Mo96–F101 parted, which its energy includes.", "r²SCAN+rVV10": 1.58, "rev-vdW-DF2": 1.43, "RPBE": 0.89}, {"member": "bare β-Si₃N₄(0001); NH₂", "note": "Its own record lists a doubt.", "r²SCAN+rVV10": 2.25, "HSE06-D3(BJ)": 2.23, "rev-vdW-DF2": 1.92, "RPBE": 1.09, "ωB97M-V": 2.28}]}]}